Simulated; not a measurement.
{"formula": "Tl8NpS6", "space_group": "R-3", "property": "effective masses", "method": {"name": "r²SCAN+rVV10 without spin–orbit coupling or phonons, as the bare bands' conductivity masses, averaged over each edge's carriers at 300 K", "program": "The DFT code and BoltzTraP2 26.3.1", "known_error": "We have no test on magnets or on bands as narrow as its electrons', whose masses depend strongly on the functional, and whose real carriers often hop as small polarons."}, "notes": ["A carrier's mass is the harmonic mean over directions.", "The distance to the next band is the least at one k-point, among the states within 0.1 eV of the edge.", "The masses are averaged over magnetic domains.", "The moments are held in their order, which a real crystal may have lost at 300 K. Another order, even of nearly the same energy, can halve or double a heavy mass.", "In reality an actinide's 5f bands are much changed by spin–orbit coupling and by correlation, which are left out, so the figures for any edge that is made of them are only a rough guide.", "The remaining notes are on the crystal's structure and ground state.", "A partly filled 5f shell has several states in r²SCAN, and a calculation can end in one that is up to 0.1 eV per atom above the lowest, with another gap and another ranking of the magnetic orders.", "The ground state's moments on neptunium are the spins alone, without the orbital moments that spin–orbit coupling brings. The real moments on neptunium, and their order, may be quite different, or they may vanish.", "r²SCAN puts the filled 5f levels of neptunium too high and the empty ones too low, so the real gap may be much wider than r²SCAN's.", "r²SCAN+rVV10 can choose the wrong magnetic order, or give one to a crystal that really has none."], "caution": "Some of these results are doubtful; see the notes after them.", "values": {"electron_mass_mₑ": 5.5, "electron_masses_by_direction_mₑ": {"in the ab plane": 5.8, "along c": 5.1}, "electron_density_of_states_mass_mₑ": 4.0, "effective_density_of_conduction_states_at_300_K_per_cm3": 2e+20, "distance_to_the_next_conduction_band_of_its_spin_eV": 0.0, "hole_mass_mₑ": 1.6, "hole_masses_by_direction_mₑ": {"in the ab plane": 1.1, "along c": 5.6}, "hole_density_of_states_mass_mₑ": 3.4, "effective_density_of_valence_states_at_300_K_per_cm3": 1.6e+20, "distance_to_the_next_valence_band_of_its_spin_eV": 0.0}, "structure": {"cell": {"a": 7.421, "c": 27.351}, "sites": [["Tl", "6c", 0, 0, 0.3307], ["Tl", "18f", 0.004, 0.3196, 0.2154], ["Np", "3a", 0, 0, 0], ["S", "18f", 0.0184, 0.3001, 0.0603]], "relaxed_in": "r²SCAN+rVV10", "starting_structure": "a calculated one from the Alexandria database"}, "ground_state": {"method": "r²SCAN+rVV10", "program": "dft", "energy_above_hull_meV_per_atom": 31, "magnetic_order": "antiferromagnetic"}, "notes_on_the_results": {"notes": ["HSE06 puts a band edge in another valley, so the masses may differ from these.", "The magnetic cell is twice as large as the crystal's primitive cell. That folds the bands, so the next band can be the same one, brought from another wavevector."]}, "run_times": {"this_property": ["r²SCAN+rVV10 single point with band energies, 6 runs (30 atoms, 54 k-points, spin-polarised): from 12 min (bands at 31 k-points) to 24 min (bands at 320 k-points) on 16 vCPUs (Intel Xeon), summing to 1.9 h.", "BoltzTraP2, band interpolation and Boltzmann transport (30 atoms, 24 bands, 562 irreducible k-points): 19 s on 4 vCPUs (AMD EPYC).", "Together these used 30 vCPU-hours."]}}